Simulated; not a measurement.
{"film": "amorphous Ga–Zn oxide (Ga:Zn = 2:1)", "defect": "an oxygen vacancy", "method": "Plane-wave PAW DFT in VASP 6.6.1, with the potentials In_d, Ga_d_GW, Zn, O and H, at 450 eV, in a periodic amorphous cell of about 72 metal atoms, made self-consistent at the one k-point (¼, ¼, ¼). Each run begins with a rough one in PBEsol, which in a charged cell gives a BRMIX warning, as it starts from neutral atoms. Every run is a single point at a structure that r²SCAN relaxed in our DFT code, in a cell that a learned potential had quenched. A defect's structure is a minimum from a search about one site. It needn't be the lowest there, nor its charge the stable one. The cell has one defect for about 100 O, and a uniform background cancels any charge. Its O are matched to the perfect film's by the least movement, which also names any vacant site, and a distance from the defect is from the nearest of that site and its H. r²SCAN and LAK are meta-GGAs, and HSE06 is a screened hybrid. A hyperfine coupling, as ESR or ENDOR sees it, is between the cell's one unpaired electron and a nucleus, with the atoms at rest, scalar relativity and no spin–orbit coupling. It has an isotropic (Fermi contact) part and a dipolar one, and its principal values include both. The core's polarisation is included for O, and left out for the metals. The nuclear g-factors are 5.586 for ¹H, −0.758 for ¹⁷O, 1.231 for ¹¹⁵In, 1.344 for ⁶⁹Ga and 0.350 for ⁶⁷Zn, from PySCF's table. An atom's spin is that within its own sphere, so the atoms' spins add up to less than one, and H's small sphere holds only about 37% of a neutral H atom's. The spread is the share of the atoms over which the spin lies, by the participation ratio of their spins' sizes. The pattern's standard deviation is that in field of all the ESR lines together, resolved splittings included, from the couplings of all the cell's In, Ga and H, taken as those isotopes, over all directions, at a g of 2 and in a much greater field. It isn't one line's width, and where one nucleus gives most of it, ESR may see separate lines. In, Ga and Zn count as bonded to O within 2.65, 2.35 and 2.5 Å, and to H within 2.45, 2.2 and 2.25, and H to O within 1.3.", "film's_making": "The film is modelled by 8 cubic, periodic and stoichiometric cells of 168 atoms, with no surface and no hydrogen of their own. A learned potential cooled each from a melt, at 10 K/ps from 1,900 to 700 K, at no pressure. r²SCAN relaxed the cells to zero pressure, though a cube keeps a shear stress of about 1 GPa, and aged them: it put a vacancy (neutral, and +2) or a proton at each O, or a hydride beside each metal atom, relaxed, undid that and relaxed again, and kept any form that was over 0.04 eV lower with no O–O or metal–metal bond. A wider search can still find lower ones. A sputtered or ALD film isn't made so, and its structure may differ.", "known_errors": "Such a form is almost never the stable one, and many sites have none. Of about 2,100, 99% lay over the mean of the two neighbouring charges in HSE06, and a neutral H atom by 1.7 to 3.2 eV. In eight small radicals in r²SCAN, each element's largest principal values were on average within 3% of those of PySCF with all electrons. In another, whose spin lies in a p orbital of O, r²SCAN's isotropic part there was 50% too large, and HSE06's 4%. At a Zn with spin in its d shell, the core's term that is left out can exceed the isotropic coupling. In six defects' cells in r²SCAN, four k-points moved the largest isotropic coupling by at most 3%, though in three the gap closed, so a larger cell, which wasn't tried, might not hold the electron so. LAK's and HSE06's values are at r²SCAN's structure, and would differ at their own. No second code has repeated a film.", "lab_check": "Against the largest principal values at ten nuclei, of interstitial Zn in ZnSe, H in CaF₂, muonium in MgO and the radicals ZnH, GaO and InO, HSE06's median miss was 5%, with eight within 30%, which passes our bars of 15% and three quarters. r²SCAN's was 5%, and LAK's 6%. But the only Ga and In among them, in GaO and InO, were 46 and 68% too small in HSE06, 30 and 44% in r²SCAN, and 10 and 12% in LAK. We found no measured coupling of a vacancy, or in a film.", "series": "Hyperfine couplings: oxygen vacancies in amorphous Ga–Zn oxide (Ga:Zn = 2:1)", "cell": {"name": "cell 2, site 126", "atoms_with_no_defect": "Ga48 Zn24 O96", "side_Å": 12.77, "film's_density_g/cm³": 5.08}, "charge": "+1", "metals_about_the_vacant_site_in_the_perfect_film": "Ga2Zn2", "atoms_within_4_Å_of_the_defect_or_described_below,_by_their_numbers_in_this_cell,_xyz_in_Å": "the vacant site: 0.00 0.00 0.00; Ga 8: -0.62 -1.56 -0.55; Zn 54: 1.33 -0.20 1.56; O 127: 2.25 -0.09 -0.09; Ga 24: -0.98 2.05 0.71; Zn 63: 1.72 0.33 -1.84; O 136: 0.41 1.79 1.93; O 83: -0.50 2.60 -0.91; O 144: -1.98 -1.86 0.77; O 131: 0.59 -2.85 -0.02; O 122: -2.57 1.12 1.05; O 121: 0.53 -1.56 2.65; O 101: 0.30 0.52 -3.10; O 119: -1.48 -2.16 -2.08; Ga 20: -2.89 -0.57 1.71; Zn 48: -1.12 -0.61 -3.40; Ga 43: 0.46 -3.17 1.76; Ga 0: 2.17 2.52 1.77; O 106: 2.91 0.86 2.26; Zn 71: 1.27 3.56 -1.21; O 82: 2.25 2.26 -2.38; Ga 29: -2.54 -3.64 0.99; Zn 68: 4.06 0.14 0.63", "electrons": "one more than O²⁻, OH⁻, H⁻ and H₂ need", "spin's_spread": {"r²SCAN": 0.026, "LAK": 0.026, "HSE06": 0.023}, "atom_with_the_most_spin_in_its_sphere": {"r²SCAN": "Ga 8", "LAK": "Ga 8", "HSE06": "Ga 8"}, "nuclei,_which_are_any_H_and_the_atoms_with_the_most_spin_or_contact_density": [{"nucleus": "⁶⁹Ga of atom 8", "neighbours": "O at 1.85, 1.86 and 1.92 Å; nearest metal Ga at 3.02 Å", "from_the_defect_Å": 1.77, "in_the_perfect_film": "O at 1.82, 1.83, 1.85 and 1.87 Å; nearest metal Ga at 3.00 Å", "moved_from_there_Å": 0.12, "spin_in_s,_p_and_d": {"r²SCAN": "0.156 0.128 0.000", "LAK": "0.160 0.126 -0.002", "HSE06": "0.161 0.130 0.003"}, "isotropic_coupling_MHz": {"r²SCAN": 3040, "LAK": 3176, "HSE06": 3110}, "principal_values_MHz": {"r²SCAN": [2961, 2962, 3196], "LAK": [3093, 3093, 3341], "HSE06": [3028, 3029, 3272]}}, {"nucleus": "¹⁷O of atom 119", "neighbours_(and_how_many_O_each_metal_has)": "Ga at 1.85 Å (3 O), Ga at 1.97 Å (5 O), Zn at 2.06 Å (4 O), Ga at 2.17 Å (5 O)", "from_the_defect_Å": 3.34, "in_the_perfect_film": "Ga at 1.82 Å (4 O), Ga at 1.98 Å (5 O), Zn at 2.05 Å (4 O), Ga at 2.25 Å (5 O)", "moved_from_there_Å": 0.06, "spin_in_s,_p_and_d": {"r²SCAN": "0.006 0.050 0.000", "LAK": "0.006 0.053 0.000", "HSE06": "0.006 0.048 0.000"}, "isotropic_coupling_MHz": {"r²SCAN": -50.2, "LAK": -51.9, "HSE06": -49.2}, "principal_values_MHz": {"r²SCAN": [-39.7, -40.1, -70.8], "LAK": [-41.7, -41.9, -72.2], "HSE06": [-38.7, -39.3, -69.5]}}, {"nucleus": "¹⁷O of atom 131", "neighbours_(and_how_many_O_each_metal_has)": "Ga at 1.81 Å (4 O), Ga at 1.86 Å (3 O), Zn at 1.98 Å (5 O)", "from_the_defect_Å": 2.92, "in_the_perfect_film": "Ga at 1.82 Å (4 O), Ga at 1.85 Å (4 O), Zn at 2.00 Å (5 O)", "moved_from_there_Å": 0.04, "spin_in_s,_p_and_d": {"r²SCAN": "0.006 0.050 0.000", "LAK": "0.006 0.052 0.000", "HSE06": "0.006 0.049 0.000"}, "isotropic_coupling_MHz": {"r²SCAN": -51.6, "LAK": -53.4, "HSE06": -52.5}, "principal_values_MHz": {"r²SCAN": [-40.9, -41.4, -72.5], "LAK": [-43.1, -43.6, -73.6], "HSE06": [-41.9, -42.3, -73.2]}}, {"nucleus": "⁶⁹Ga of atom 29", "neighbours": "O at 1.79, 1.82, 1.86 and 1.88 Å; nearest metal Ga at 3.10 Å", "from_the_defect_Å": 4.55, "in_the_perfect_film": "O at 1.79, 1.83, 1.86 and 1.88 Å; nearest metal Ga at 3.06 Å", "moved_from_there_Å": 0.08, "spin_in_s,_p_and_d": {"r²SCAN": "0.003 0.003 0.001", "LAK": "0.003 0.004 0.001", "HSE06": "0.003 0.003 0.001"}, "isotropic_coupling_MHz": {"r²SCAN": 66.4, "LAK": 60.9, "HSE06": 58.0}, "principal_values_MHz": {"r²SCAN": [63.3, 63.7, 72.0], "LAK": [57.7, 58.0, 67.1], "HSE06": [55.1, 55.4, 63.6]}}, {"nucleus": "⁶⁷Zn of atom 68", "neighbours": "O at 1.95, 1.96, 1.97, 2.11 and 2.50 Å; nearest metal Zn at 2.90 Å", "from_the_defect_Å": 4.11, "in_the_perfect_film": "O at 1.92, 1.93, 1.96, 2.07 and 2.49 Å; nearest metal Ga at 2.87 Å", "moved_from_there_Å": 0.25, "spin_in_s,_p_and_d": {"r²SCAN": "0.003 0.003 0.002", "LAK": "0.003 0.003 0.001", "HSE06": "0.003 0.003 0.001"}, "isotropic_coupling_MHz": {"r²SCAN": 14.4, "LAK": 14.1, "HSE06": 12.2}, "principal_values_MHz": {"r²SCAN": [13.5, 13.8, 15.8], "LAK": [13.3, 13.5, 15.6], "HSE06": [11.5, 11.6, 13.4]}}, {"nucleus": "⁶⁷Zn of atom 63", "neighbours": "O at 1.88, 1.90, 2.03 and 2.07 Å; nearest metal Zn at 2.86 Å", "from_the_defect_Å": 2.54, "in_the_perfect_film": "O at 1.91, 1.98, 2.05, 2.06 and 2.49 Å; nearest metal Ga at 2.87 Å", "moved_from_there_Å": 0.06, "spin_in_s,_p_and_d": {"r²SCAN": "-0.002 -0.001 0.005", "LAK": "-0.003 -0.002 0.006", "HSE06": "-0.002 -0.001 0.004"}, "isotropic_coupling_MHz": {"r²SCAN": -9.4, "LAK": -11.0, "HSE06": -7.1}, "principal_values_MHz": {"r²SCAN": [-8.6, -9.0, -10.7], "LAK": [-10.2, -10.5, -12.3], "HSE06": [-6.3, -6.9, -8.2]}}], "ESR_pattern's_standard_deviation_mT": {"whole": {"r²SCAN": 121.5, "LAK": 127.0, "HSE06": 124.3}, "without_the_nucleus_that_adds_most": {"r²SCAN": 3.3, "LAK": 3.0, "HSE06": 2.8}}, "run_times": ["r²SCAN single point with spin, and hyperfine couplings, in VASP (167 atoms): 1,460 s on 16 vCPUs (Intel Xeon).", "LAK single point with spin, and hyperfine couplings, in VASP (167 atoms): 1,392 s on 16 vCPUs (Intel Xeon).", "HSE06 single point with spin, and hyperfine couplings, in VASP (167 atoms): 4,203 s on 32 vCPUs (Intel Xeon)."]}